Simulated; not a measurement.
{"formula": "K2AgAlH6", "space_group": "I4/mmm", "property": "refractive index and optical absorption", "method": {"name": "r²SCAN by independent particles, moved to HSE06's gap, without excitons, local fields, phonons or spin–orbit coupling", "program": "dft", "known_error": "In our tests on 54 crystals with direct gaps over 1.2 eV, it missed the refractive index measured below the gap by 3% on average, while Abbe numbers were about a quarter too high, and absorption near the edge was often only half the measured."}, "notes": ["The onsets share the error of HSE06's gap. In our tests on 80 compounds of Cu or Ag, HSE06 missed the measured gap by 0.35 eV on average, and was usually too narrow.", "Coordinates of k are in the reciprocal axes of the conventional cell."], "values": {"refractive_index_at_long_wavelengths": 2.09, "electronic_permittivity": 4.38, "refractive_index_at_589_nm": 2.35, "refractive_index_at_589_nm_by_polarisation": {"across c": 2.35, "along c": 2.33}, "birefringence_at_long_wavelengths": 0.006, "birefringence_at_589_nm": 0.022, "abbe_number": null, "onset_of_direct_absorption_at_1_per_μm_eV": 2.23, "onset_above_band_gap_eV": 0.9, "onset_of_direct_absorption_at_10_per_μm_eV": 2.32, "direct_absorption_at_589_nm_per_μm": 0, "efficiency_of_an_ideal_solar_cell_0.5_μm_thick_by_direct_absorption_percent": 9.3}, "structure": {"cell": {"a": 5.825, "c": 7.402}, "sites": [["K", "4d", 0, 0.5, 0.25], ["Ag", "2a", 0, 0, 0], ["Al", "2b", 0, 0, 0.5], ["H", "4e", 0, 0, 0.2472], ["H", "8h", 0.288, 0.288, 0]], "relaxed_in": "r²SCAN", "starting_structure": "a calculated one from the Alexandria database"}, "ground_state": {"method": "r²SCAN", "program": "dft", "energy_above_hull_meV_per_atom": 63, "magnetic_order": "none"}, "notes_on_the_results": {"notes": ["Every transition is moved up by 0.51 eV, which makes the least direct gap 2.23 eV, as in HSE06. The band gap in HSE06 is 1.33 eV, and without phonons nothing is absorbed between the two.", "The transition across r²SCAN's least direct gap, at a point near k = (0.13, 0.13, 0), is weak: its Kane energy 2|p|²/m is 0.56 eV, as a mean over polarisations (0.84 across c and 0.00 along c). The first transition at that point whose mean Kane energy is 1 eV or more lies 3.05 eV higher. But absorption is strong just above that gap, so the transition across the least direct gap doesn't describe the edge.", "The polarisations' onsets lie close together: their spread, from where one reaches 1 per μm to where all do, is 0.01 eV.", "Up to 9 eV, the mean ε₂, smoothed by 0.1 eV, has peaks of 1.5 at 2.4 eV, 9.4 at 5.5 eV and 2.8 at 8.1 eV.", "The mean index doesn't rise from 656 nm to 486, where it is 2.25 and 2.19, so it has no Abbe number.", "Sunlight (AM1.5G) offers 35.3 mA/cm² above the band gap of 1.33 eV, of which a film 500 nm thick on a mirror, with no reflection at its front, absorbs 10.1 by direct transitions. With only the radiative loss of a perfect absorber with that gap, a film's efficiency would be 9.3%. With so indirect a gap a real film also absorbs with a phonon's help, as silicon does, and could be far more efficient.", "The remaining notes are on the crystal's structure and ground state.", "At its size, the gap in r²SCAN is typically 20 to 40% too narrow, by our tests, and can be under half the real one."]}, "run_times": {"this_property": ["HSE06 single point with band energies (10 atoms, 5×5×5 k-mesh, bands at 3 k-points): 8 s on 16 vCPUs (Intel Xeon).", "HSE06 single point (10 atoms, 5×5×5 k-mesh): 17 s on 16 vCPUs (Intel Xeon).", "r²SCAN single point with independent-particle optics (10 atoms, 7×7×7 k-mesh, 52 bands, k·p interpolation between the k-points): 27 s on 4 vCPUs (Intel Xeon).", "r²SCAN single point with independent-particle optics (10 atoms, 7×7×7 k-mesh, 1 k-point for the optics, 15 empty bands): 9 s on 4 vCPUs (Intel Xeon).", "Together these used 9.1 vCPU-minutes."]}}